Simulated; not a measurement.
{"formula": "LaScO3", "space_group": "Pnma", "property": "relaxed structure and ground state", "method": {"name": "revPBE+D3", "program": "dft", "in_general": "The crystal is relaxed with density functional theory in a plane-wave PAW code, using revPBE+D3, with spin. That is revPBE, a GGA functional, with the D3(BJ) correction for dispersion forces. DFT starts from a learned potential's guess (PET-MAD or PET-OMat) where that lies near the starting structure, and from the starting structure too where the guess goes far. A few collinear magnetic orders are tried wherever a moment survives, and the relaxation keeps the starting symmetry unless such an order lowers it. All this is at 0 K, for perfectly ordered crystals, without zero-point energy, spin–orbit coupling or a Hubbard U."}, "values": {"volume_Å3_per_atom": 13.26, "density_g_per_cm3": 5.81, "formation_energy_eV_per_atom": -3.542, "band_gap_eV": 3.99, "least_direct_gap_eV": 3.99, "magnetic_order": "none"}, "structure": {"cell": {"a": 5.792, "b": 8.083, "c": 5.666}, "sites": [["La", "4c", 0.045, 0.25, 0.4888], ["Sc", "4a", 0, 0, 0], ["O", "4c", 0.4669, 0.25, 0.6006], ["O", "8d", 0.2028, 0.5532, 0.7027]], "relaxed_in": "revPBE+D3", "starting_structure": "a measured one from the Crystallography Open Database", "before_relaxation": {"space_group": "Pnma", "cell": {"a": 5.791, "b": 8.095, "c": 5.68}, "sites": [["La", "4c", 0.0428, 0.25, 0.49], ["Sc", "4a", 0, 0, 0], ["O", "4c", 0.4723, 0.25, 0.5968], ["O", "8d", 0.2042, 0.5521, 0.7073]]}}, "measured": ["Measured at an unlisted temperature: a = 5.791 Å, b = 8.095 Å and c = 5.680 Å (Liferovich and Mitchell, Journal of Solid State Chemistry 177, 2188, 2004; COD 1532823). The relaxed volume is 0.4% smaller. In the measured cell, the relaxed fractional coordinates put every atom within 0.04 Å of its measured place."], "notes_on_the_results": {"notes": ["Relaxed LaScO₃: space group Pnma, 20 atoms in the primitive cell, 13.26 Å³ per atom, 5.81 g/cm³", "Neighbours: La has 8 O at 2.37 to 2.88 Å [2 more O at 3.37 to 3.41 Å]. Sc has 6 O (2 at 2.10 and 4 at 2.11 Å) [ScO₆ octahedron]. O1 has 2 Sc at 2.11 Å (147° apart) and 2 La at 2.37 and 2.52 Å. O2 has 2 Sc at 2.10 and 2.11 Å (148° apart) and 3 La (1 at 2.40, 1 at 2.70 and 1 at 2.88 Å). The shortest La–Sc distance is 3.32 Å and La–La 3.96 Å.", "Formation energy: −3.542 eV per atom, from double hcp La (space group P6_3/mmc), hcp Sc (space group P6_3/mmc) and O₂ molecules.", "Magnetism: no moments survive from a start with parallel spins.", "Band gap (revPBE+D3): 3.99 eV, direct, at Γ."]}, "run_times": {"this_calculation": ["revPBE+D3 single point, 2 runs (20 atoms): 10 s (150 k-points) and 13 s (36 k-points, spin-polarised) on 4 vCPUs (AMD EPYC).", "revPBE+D3 relaxation (20 atoms, 36 k-points, 5 steps): 16 s on 4 vCPUs (AMD EPYC).", "revPBE+D3 single point with band energies (20 atoms, 36 k-points, bands at 72 k-points): 9 s on 16 vCPUs (AMD EPYC).", "revPBE+D3 single point with band energies, 2 runs (20 atoms, 36 k-points): 8 s (bands at 15 k-points) and 10 s (bands at 19 k-points) on 4 vCPUs (AMD EPYC).", "s-dftd3, D3 dispersion energies at several volumes (20 atoms): 1 s on 4 vCPUs (Intel Xeon).", "Together these used 6.3 vCPU-minutes."]}}